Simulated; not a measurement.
{"title": "On amorphous HfF₄, AlCl(CH₃)₂ hands one Cl to one Hf atom, and leaves with one of the surface's halogen atoms", "sort": "barrier of a ligand exchange", "process": "A model of a step in thermal atomic layer etching. Materials and reagents are varied systematically, so this pair needn't be a known or workable etch.", "equation": "F* + AlCl(CH₃)₂ → Cl* + AlF(CH₃)₂", "notation": "A star marks what is bound to the surface. Each gas is the one written molecule, though some would condense or form dimers, as those of Al and Ga do strongly.", "surface": "amorphous HfF₄. The reacting atom is one of the top Hf atoms, chosen for its low coordination. It starts with 6 F as neighbours, of which 2 F are terminal. Only paths that hand the ligand to that atom were searched.", "series": [{"series": "On fluorides and fluorinated surfaces, AlCl(CH₃)₂ hands one Cl to a metal atom, and leaves with one of the surface's halogen atoms", "what_changes": "the surface", "here": "amorphous HfF₄"}, {"series": "On surfaces of HfF₄, AlCl(CH₃)₂ hands one Cl to a metal atom, and leaves with one of the surface's halogen atoms", "what_changes": "the face or the site", "here": "amorphous HfF₄"}, {"series": "On amorphous HfF₄, a reagent hands one Cl to one Hf atom, and leaves with one of the surface's halogen atoms", "what_changes": "the reagent", "here": "AlCl(CH₃)₂"}, {"series": "On amorphous HfF₄, a compound of Al hands one Cl to one Hf atom, and leaves with one of the surface's halogen atoms", "what_changes": "the ligands that stay", "here": "AlCl(CH₃)₂"}, {"series": "On amorphous HfF₄, Al(CH₃)₂L hands one L to one Hf atom, and leaves with one of the surface's halogen atoms", "what_changes": "the ligand L", "here": "Cl"}], "method": {"slab": "The slab is the lowest of 16 melts that were quenched within about 25 ps by the learned potential PET-MAD with D3(BJ). Both its sides were relaxed in r²SCAN+rVV10 before its lowest atoms were held. For this record DFT relaxed all but the 41 held atoms of the slab's 105 (Hf₂₁F₈₄), in a periodic cell of 11.80 by 11.80 Å at 90° (1.39 nm²) that is 27.5 Å high.", "dft": "Plane-wave PAW DFT, with a cutoff of 570 eV (around which the plane waves fade out), the Γ point alone, Gaussian smearing of 0.02 eV and a dipole correction. Each gas is one molecule in a box, at the same cutoff. Structures were converged on r²SCAN+rVV10's own forces, to 0.03 eV/Å unless a doubt says otherwise, by our optimiser, in which a learned potential only chooses the next point. Each energy is then a single point with a search for lower electronic states, magnetic ones included. The values in HSE06-D3(BJ), rev-vdW-DF2, RPBE and ωB97M-V are such single points on r²SCAN+rVV10's structures, and not those methods' own minima or saddles. RPBE has no dispersion term, so can put a state that dispersion binds, as it does a large adsorbed molecule, far too high.", "search": "Paths were searched with the potential PET-MAD (PET-MAD-S 1.6, learned from r²SCAN without spin), with D3(BJ) added. From 14 choices of reacting atoms it relaxed 286 poses with the bonds half made, tried to climb from 56 of them to saddles, and drove the bonds from 20 other starts, and found 25 paths, repeats included. The choices were of these sorts: Al goes to a terminal F of the same Hf atom; Al goes to a bridging F of the same Hf atom; Al goes to a bridging F that isn't bonded to that Hf atom; Al goes to a terminal F that isn't bonded to that Hf atom. 2 of the lowest paths were then tried in the DFT run that gave the path that was first chosen. A lower path, or another reaction altogether, may exist. Any barrier between the gas and the path's start wasn't searched for in DFT. Where a path's products lie above its saddle, it was ranked mostly by their energy in the potential. The potential also searched for deeper bound states, from about 30 starts in which the ligand had already passed. DFT relaxed the deeper bound state itself from a given start, which was adapted from a like gas's structure on this face.", "zero_point_terms": "They are harmonic, from the vibrations of 17 atoms at and around the reacting bonds, with all the others held.", "warnings": "The optimiser's points go through the program's interface for dynamics, which can warn of a trajectory's energy whenever the search jumps to an unrelated structure. A real change of electronic state at a given structure shows against its single point, and is then listed as a doubt."}, "known_errors": ["This sort missed our check against the temperatures at which chlorosilanes begin to exchange Cl for F on fluoride powders, which tests only an order. Over 14 cases, the path's highest point over the free reagent in r²SCAN+rVV10 put 16 of 22 like pairs (73%) in the measured order, where the mark was 75% and chance gives 50%. No other reagent or sort of surface was tested. Si(CH₃)₄, which doesn't react, lay above SiCl₄ on 5 of the 5 fluorides that have both values, where the mark was 5 of 6. No single step's measured barrier was found.", "A search with twice the effort and another seed led DFT to a highest saddle or a product over 0.1 eV lower in 8 of 28 repeated cases (by up to 1.19 eV), and to another sort of outcome in 3. On bare oxides alone, it found a lower one in 4 of 7. A finer k-mesh changed 14 cases' energies by 0.003 eV on average (0.4% of their mean size), and by at most 0.01.", "Molecules and crystals passed our check of the changes between like cases, against measured or tabulated enthalpies, which include the vibrations that these energies lack. r²SCAN+rVV10's mean errors, with their shares of the enthalpies' mean size, were 0.17 eV (5%) for 19 sublimations of halides, 0.10 eV (9%) for 13 gaseous dimers and adducts, 0.31 eV (33%) for 9 gas reactions that each exchange two to four F for Cl (half of it from InF₃ alone) and 0.33 eV (35%) for 4 reactions that form gaseous acetylacetonates. In the first two groups its values mostly lie above the enthalpies. On r²SCAN+rVV10's structures the four shares were 4, 8, 50 and 52% in HSE06-D3(BJ); 11, 10, 39 and 46% in rev-vdW-DF2; 43, 42, 41 and 53% in RPBE; 4, 5, 35 and 24% in ωB97M-V.", "Energies are electronic ones, extrapolated to no smearing, with no zero-point, thermal or entropy terms and no spin–orbit coupling. They hold for this slab and coverage, and the slab's size wasn't varied for this case."], "doubts": ["An amorphous surface has many unlike sites, and this is one site of one small model."], "reacting_bonds": {"site_and_mechanism": "Al goes to a terminal F of the same Hf atom", "bonds_to_form": ["Cl107–Hf101", "Al106–F58"], "bonds_to_break": ["Al106–Cl107"], "bonds_free_to_break_or_stay": ["F58–Hf101"]}, "outcome": "No barrier was found along this path. DFT followed it downhill to the reacted state. It starts 0.18 eV below the reactants apart, with the gas's nearest atom 3.2 Å from one of the surface's. This path's largest rise is from the path's end to the products apart. Off this path, a larger rise is the leaving molecule's desorption (with any later settling of the surface), after the exchange, from the most strongly bound state that was found. ", "values": [{"quantity": "barrier from the path's start to its end", "definition": "No saddle was found, in r²SCAN+rVV10. The other methods didn't test that.", "eV": {"r²SCAN+rVV10": 0.0}}, {"quantity": "largest rise", "definition": "Each method's own largest rise from one state to a later one, between the reactants and the products, among the path's states that it calculated. In r²SCAN+rVV10 it's from the path's end to the products apart.", "eV": {"r²SCAN+rVV10": 1.81, "HSE06-D3(BJ)": 1.77, "rev-vdW-DF2": 1.53, "RPBE": 0.8, "ωB97M-V": 1.79}, "agreement": "The slab's 4 methods with dispersion span 0.28 eV, or 15% of r²SCAN+rVV10's value.", "zero_point_term_to_add_eV": {"r²SCAN+rVV10": -0.06}}, {"quantity": "reaction energy", "definition": "The energy of the products apart less that of the reactants apart. It's negative where the step releases energy. The surface after was relaxed from this path's end, and may not be in its lowest form.", "eV": {"r²SCAN+rVV10": -0.03, "HSE06-D3(BJ)": -0.04, "rev-vdW-DF2": -0.03, "RPBE": 0.12, "ωB97M-V": -0.04}, "agreement": "The slab's 4 methods with dispersion agree on the sign, and span 0.01 eV.", "zero_point_term_to_add_eV": {"r²SCAN+rVV10": 0.0}}, {"quantity": "reaction energy before anything leaves", "definition": "The energy of the path's end less that of the reactants apart.", "eV": {"r²SCAN+rVV10": -1.84, "HSE06-D3(BJ)": -1.81, "rev-vdW-DF2": -1.56, "RPBE": -0.68, "ωB97M-V": -1.83}, "agreement": "The slab's 4 methods with dispersion agree on the sign, and span 0.28 eV, or 15% of r²SCAN+rVV10's value. RPBE, without dispersion, has the same sign as r²SCAN+rVV10.", "zero_point_term_to_add_eV": {"r²SCAN+rVV10": 0.06}}, {"quantity": "desorption energy of what leaves", "definition": "The energy of the products apart less that of the path's end. It includes the surface's relaxation afterwards, and no barrier to it was searched for.", "eV": {"r²SCAN+rVV10": 1.81, "HSE06-D3(BJ)": 1.77, "rev-vdW-DF2": 1.53, "RPBE": 0.8, "ωB97M-V": 1.79}, "agreement": "The slab's 4 methods with dispersion agree on the sign, and span 0.28 eV, or 15% of r²SCAN+rVV10's value. RPBE, without dispersion, has the same sign as r²SCAN+rVV10.", "zero_point_term_to_add_eV": {"r²SCAN+rVV10": -0.06}}, {"quantity": "energy of the deepest bound state that was found", "definition": "From the reactants apart. DFT relaxed it from a given start. The way into it wasn't calculated. In it the exchange is done, and the molecule that is to leave is still adsorbed. It has the bonds F36–Al106 1.85, F58–Hf101 2.10, F58–Al106 1.79, Hf101–Cl107 2.38, Al106–C108 1.93 and Al106–C112 1.95 Å.", "eV": {"r²SCAN+rVV10": -2.07, "HSE06-D3(BJ)": -1.93, "rev-vdW-DF2": -1.64, "RPBE": -0.41, "ωB97M-V": -2.05}, "agreement": "The slab's 4 methods with dispersion agree on the sign, and span 0.43 eV, or 21% of r²SCAN+rVV10's value. RPBE, without dispersion, has the same sign as r²SCAN+rVV10."}, {"quantity": "rise from that state", "definition": "The energy of the leaving gas and the surface after the step, less that state's. It is the leaving molecule's desorption (with any later settling of the surface), after the exchange, from the most strongly bound state that was found. It matters only if the molecule reaches that state. The other values count from the path's own states.", "eV": {"r²SCAN+rVV10": 2.03, "HSE06-D3(BJ)": 1.88, "rev-vdW-DF2": 1.61, "RPBE": 0.53, "ωB97M-V": 2.01}, "agreement": "The slab's 4 methods with dispersion span 0.42 eV, or 21% of r²SCAN+rVV10's value."}], "states": {"about": "All of these are r²SCAN+rVV10's, unless a key names another method. An atom's number is its place in the cell, and a bonded neighbour is any atom within about 1.3 times the sum of the covalent radii, which at a saddle can be a mere contact. Energies count from the surface before the step, with any arriving gas far away. A slab's gap and edges are those of the whole thin slab at its k-points, surface states and underside included, so they aren't the material's own. Where a molecule has no bound empty level, its LUMO is a state of its box. The dipole is the whole cell's, and is positive where its positive end is on top.", "in_order": [{"state": "the surface before the step", "is": "a minimum", "lengths_Å": {"F58–Hf101": 1.88}, "bonded_neighbours_Å": {"F58": "Hf101 1.88", "Hf101": "F58 1.88, F29 1.88, F81 2.06, F43 2.08, F40 2.08, F64 2.14"}, "bader_charges_e": {"F58": -0.68, "Hf101": 2.89}, "gap_eV": {"r²SCAN+rVV10": 6.51, "HSE06-D3(BJ)": 8.09}, "band_edges_from_the_vacuum_eV": {"r²SCAN+rVV10": {"highest_filled": -10.42, "lowest_empty": -3.9}, "HSE06-D3(BJ)": {"highest_filled": -11.54, "lowest_empty": -3.45}}, "dipole_e_Å": 0.31}, {"state": "the arriving gas", "is": "a molecule of AlC₂H₆Cl", "lengths_Å": {"Al106–Cl107": 2.11}, "bonded_neighbours_Å": {"Al106": "C112 1.94, C108 1.94, Cl107 2.11", "Cl107": "Al106 2.11"}, "bader_charges_e": {"Al106": 2.36, "Cl107": -0.85}, "homo_lumo_gap_eV": {"r²SCAN+rVV10": 5.82, "HSE06-D3(BJ)": 6.49}}, {"state": "the path's start", "is": "no minimum, but the point from which DFT's free relaxation began, as it was given", "energy_eV": -0.18, "lengths_Å": {"Cl107–Hf101": 4.39, "Al106–F58": 3.74, "Al106–Cl107": 2.11, "F58–Hf101": 1.88}}, {"state": "the path's end", "is": "a minimum", "energy_eV": -1.84, "lengths_Å": {"Cl107–Hf101": 2.4, "Al106–F58": 1.83, "Al106–Cl107": 2.86, "F58–Hf101": 2.1}, "bonded_neighbours_Å": {"F58": "Al106 1.83, Hf101 2.10", "Hf101": "F29 1.88, F58 2.10, F43 2.12, F40 2.15, F64 2.15, F81 2.16, Cl107 2.40", "Al106": "F58 1.83, F46 1.95, C108 1.94, C112 1.94", "Cl107": "Hf101 2.40"}, "bader_charges_e": {"F58": -0.84, "Hf101": 2.84, "Al106": 2.45, "Cl107": -0.65}, "gap_eV": {"r²SCAN+rVV10": 3.25, "HSE06-D3(BJ)": 4.34}, "dipole_e_Å": 0.3, "other_bonds_since_the_reactants": "F46–Al106 formed, and F31–Hf95 parted"}, {"state": "the surface after the step", "is": "a minimum", "lengths_Å": {"Cl107–Hf101": 2.32}, "bonded_neighbours_Å": {"Hf101": "F29 1.88, F81 2.06, F43 2.07, F40 2.08, F64 2.13, Cl107 2.32", "Cl107": "Hf101 2.32"}, "bader_charges_e": {"Hf101": 2.8, "Cl107": -0.6}, "gap_eV": {"r²SCAN+rVV10": 5.26, "HSE06-D3(BJ)": 6.4}, "band_edges_from_the_vacuum_eV": {"r²SCAN+rVV10": {"highest_filled": -9.15, "lowest_empty": -3.89}, "HSE06-D3(BJ)": {"highest_filled": -9.83, "lowest_empty": -3.42}}, "dipole_e_Å": 0.33}, {"state": "the leaving gas", "is": "a molecule of AlC₂H₆F", "lengths_Å": {"Al106–F58": 1.66}, "bonded_neighbours_Å": {"F58": "Al106 1.66", "Al106": "F58 1.66, C108 1.94, C112 1.94"}, "bader_charges_e": {"F58": -0.89, "Al106": 2.41}, "homo_lumo_gap_eV": {"r²SCAN+rVV10": 6.15, "HSE06-D3(BJ)": 6.7}}]}, "structures": {"about": "Positions in Å of the reacting groups and the atoms that hold them, with the vacuum along +z. The minima and saddles are r²SCAN+rVV10's. The slab is periodic in its plane, so two bonded atoms may be printed a cell apart.", "the path's start": "F29 11.54 6.23 16.30; F40 10.16 8.56 15.70; F43 10.86 7.35 13.63; F46 7.11 2.33 16.63; F58 8.60 5.91 16.45; F64 8.46 6.97 13.86; F81 10.44 4.86 14.20; Hf101 9.96 6.53 15.32; Al106 8.19 4.75 19.98; Cl107 8.87 6.71 19.56; C108 6.28 4.53 20.22; H109 5.99 3.49 20.42; H110 5.92 5.14 21.05; H111 5.74 4.87 19.34; C112 9.55 3.37 20.10; H113 9.13 2.37 20.20; H114 10.20 3.39 19.22; H115 10.20 3.55 20.96", "the path's end": "F29 11.52 6.09 16.16; F40 10.19 8.56 15.58; F43 10.82 7.23 13.68; F46 7.30 2.64 16.43; F58 8.56 4.81 15.70; F64 8.33 6.91 13.93; F81 10.50 4.83 14.13; Hf101 9.84 6.45 15.39; Al106 7.98 4.23 17.34; Cl107 8.76 6.98 17.47; C108 6.30 4.84 18.10; H109 5.56 4.04 18.18; H110 6.49 5.21 19.11; H111 5.84 5.66 17.55; C112 9.56 3.51 18.19; H113 9.33 2.61 18.77; H114 10.33 3.22 17.47; H115 10.02 4.22 18.88", "the deeper bound state": "F29 11.09 6.22 16.63; F36 6.23 9.25 16.45; F40 10.30 8.61 15.66; F43 11.02 7.21 13.85; F58 8.31 7.49 16.49; F64 8.54 7.12 13.73; F81 10.61 4.89 14.16; Hf101 9.74 6.47 15.35; Al106 7.61 8.73 17.57; Cl107 8.33 4.62 15.86; C108 6.79 7.82 19.06; H109 6.12 7.03 18.71; H110 7.54 7.35 19.71; H111 6.21 8.50 19.69; C112 8.70 10.35 17.53; H113 9.72 10.20 17.89; H114 8.77 10.76 16.51; H115 8.26 11.14 18.14"}, "run_times": ["search for a molecule's low forms with the learned potential OrbMol-v2, 2 runs (10 atoms): 18 to 21 s each on 8 vCPUs (AMD EPYC).", "search for the step's paths with the learned potential PET-MAD and D3(BJ) (115 atoms): 8,351 s on 16 vCPUs (AMD EPYC).", "r²SCAN+rVV10 relaxation, with the learned potential PET-MAD choosing the steps, 14 runs (105 to 115 atoms): 44 to 303 s each on 16 vCPUs (AMD EPYC, AMD EPYC 9755, Intel Xeon, Intel Xeon 6975P-C).", "r²SCAN+rVV10 single point, with a search for lower electronic states, 19 runs (105 to 115 atoms): 84 to 270 s each on 16 vCPUs (AMD EPYC, AMD EPYC 9755, Intel Xeon, Intel Xeon 6975P-C).", "r²SCAN+rVV10 relaxation of a molecule in the DFT code, with the learned potential PET-MAD choosing the steps, 3 runs (10 atoms): 19 to 63 s each on 8 vCPUs (AMD EPYC, Intel Xeon).", "r²SCAN+rVV10 single point of a molecule in the DFT code, with a search for lower electronic states, 5 runs (10 atoms): 26 to 66 s each on 8 vCPUs (AMD EPYC, Intel Xeon).", "r²SCAN+rVV10 search for saddles and their ends in the DFT code, with the learned potential PET-MAD choosing the steps, 2 runs (115 atoms): 549 to 11,905 s each on 16 vCPUs (AMD EPYC 9755, Intel Xeon).", "rev-vdW-DF2 single point of a molecule in the DFT code, with a search for lower electronic states, 4 runs (10 atoms): 18 to 42 s each on 8 vCPUs (AMD EPYC, Intel Xeon).", "RPBE single point of a molecule in the DFT code, with a search for lower electronic states, 4 runs (10 atoms): 11 to 28 s each on 8 vCPUs (AMD EPYC, Intel Xeon).", "HSE06-D3(BJ) single point of a molecule in the DFT code, with a search for lower electronic states, 4 runs (10 atoms): 29 to 69 s each on 8 vCPUs (AMD EPYC, Intel Xeon).", "ωB97M-V single point of a molecule in the DFT code, with a search for lower electronic states, 2 runs (10 atoms): 50 to 173 s each on 8 vCPUs (AMD EPYC, Intel Xeon).", "rev-vdW-DF2 single point, with a search for lower electronic states, 5 runs (105 to 115 atoms): 50 to 183 s each on 16 vCPUs (AMD EPYC, AMD EPYC 9755).", "RPBE single point, with a search for lower electronic states, 5 runs (105 to 115 atoms): 32 to 111 s each on 16 vCPUs (AMD EPYC, AMD EPYC 9755).", "HSE06-D3(BJ) single point, with a search for lower electronic states, 3 runs (105 atoms): 19 to 21 s each on one H200.", "ωB97M-V single point, with a search for lower electronic states, 3 runs (105 atoms): 39 to 47 s each on one H200.", "rev-vdW-DF2 single points on 4 structures in the DFT code, with a search for lower electronic states (115 atoms): 608 s on 16 vCPUs (Intel Xeon Platinum 8488C).", "RPBE single points on 4 structures in the DFT code, with a search for lower electronic states (115 atoms): 220 s on 16 vCPUs (AMD EPYC).", "HSE06-D3(BJ) single points on 4 structures in the DFT code, with a search for lower electronic states (115 atoms): 97 s on one H100.", "ωB97M-V single points on 4 structures in the DFT code, with a search for lower electronic states (115 atoms): 219 s on one H100.", "r²SCAN+rVV10 force constants by finite differences in the DFT code, 6 runs (105 to 115 atoms): 620 to 2,578 s each on 16 vCPUs (AMD EPYC, AMD EPYC 9755, Intel Xeon).", "r²SCAN+rVV10 force constants by finite differences in the DFT code, 2 runs (10 atoms): 241 to 552 s each on 8 vCPUs (AMD EPYC, Intel Xeon).", "search for bound states with the learned potential PET-MAD and D3(BJ), 2 runs (115 atoms): 302 to 396 s each on 16 vCPUs (AMD EPYC 9755, Intel Xeon).", "HSE06-D3(BJ) single point, with a search for lower electronic states, 2 runs (115 atoms): 23 s each on one H100.", "ωB97M-V single point, with a search for lower electronic states, 2 runs (115 atoms): 53 to 54 s each on one H100.", "search for low forms with the learned potential PET-MAD and D3(BJ) (105 atoms): 1,196 s on 16 vCPUs (AMD EPYC).", "r²SCAN+rVV10 relaxation of a molecule in the DFT code, with the learned potential OrbMol-v2 choosing the steps, 2 runs (10 atoms): 19 to 28 s each on 16 vCPUs (AMD EPYC).", "a run of the DFT code that needed more memory, 2 runs (10 atoms): 33 to 49 s each on 8 vCPUs (AMD EPYC).", "ωB97M-V single point of a molecule in the DFT code, with a search for lower electronic states, 2 runs (10 atoms): 17 to 19 s each on one H200."]}